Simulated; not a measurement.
{"formula": "Cr2TiO5", "space_group": "C2/c", "property": "Bader charges", "method": {"name": "r²SCAN+U (U = 1 eV on Cr and 1.4 eV on Ti), with Bader's analysis of the density", "program": "our DFT code", "known_error": "In our tests on over 100 crystals, our DFT code's and VASP's mean charges of an element differed by 0.01 e in the median, and by about 0.3 e at most, in perchlorates, where our DFT code's match a calculation with all the electrons."}, "notes": ["Sites are numbered by element in the order of the structure's list, and are given only where an element's atoms differ by 0.05 e or more.", "A Bader charge is not an oxidation state: in a salt it's usually smaller, and in an alloy it also counts how the atoms share the space.", "Our own script averages the atoms' charges, and gives any maximum of the density on a bond between two like atoms of a non-metal or metalloid to those atoms.", "The remaining notes are on the crystal's structure and ground state.", "In our tests on oxides, the gap in r²SCAN with a U missed measured ones by 0.5 eV on average, and was about as often too wide as too narrow.", "r²SCAN+U can choose the wrong magnetic order, or give one to a crystal that really has none."], "caution": "The crystal's structure or ground state is in some doubt; see the notes after the results.", "values": {"mean_charges_e": {"Cr": 1.88, "Ti": 2.39, "O": -1.23}, "charges_of_unlike_sites_e": {"O1": -1.27, "O2": -1.24, "O3": -1.2}, "mean_basin_volumes_Å3": {"Cr": 7.7, "Ti": 6.8, "O": 11.9}}, "structure": {"cell": {"a": 9.789, "b": 5.028, "c": 7.135, "beta": 111.72}, "sites": [["Cr", "8f", 0.1233, 0.4933, 0.2135], ["Ti", "4a", 0, 0, 0], ["O", "4e", 0, 0.8068, 0.25], ["O", "8f", 0.0828, 0.3366, 0.4458], ["O", "8f", 0.1876, 0.1512, 0.1524]], "relaxed_in": "r²SCAN+U (U = 1 eV on Cr and 1.4 eV on Ti)", "starting_structure": "a calculated one from the Alexandria database"}, "ground_state": {"method": "r²SCAN+U", "program": "our DFT code", "energy_above_hull_meV_per_atom": 55, "magnetic_order": "antiferromagnetic"}, "notes_on_the_results": {"notes": ["The remaining notes are on the crystal's structure and ground state.", "Another structure of this formula, one from OQMD in space group Cmcm, lies 12 meV per atom below the crystal."]}, "run_times": {"this_property": ["Our DFT code, r²SCAN+U single point with Bader charges (32 atoms, 120 k-points, spin-polarised): 33 s on 16 vCPUs (AMD EPYC)."]}}